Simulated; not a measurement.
{"formula": "TiV4W3", "space_group": "P4/mmm", "property": "orbital make-up of the electronic states", "method": {"name": "r²SCAN, with Löwdin's projections of the states", "program": "our DFT code", "known_error": "In our tests on 61 crystals, our DFT code and VASP agreed within 0.05 eV on a centre and 1 point on a share nine times in ten, but another choice of orbitals often changes a share by 10 to 60% of itself, and typically moves a centre by 0.1 eV, or by 0.3 for an early metal's d and 0.7 for a metal's p."}, "notes": ["Our DFT code projects the states on free atoms' orbitals, made orthogonal by Löwdin's method, and our own script averages over energy, so counts and shares are approximate.", "A shell's centre is the mean energy of the middle 80% of its filled states, over all its element's atoms, and its marks are the means around their 10% and 90% points. Its count includes its share of the bonds, so a formally empty shell has one too.", "Energies are from the Fermi level, and states are counted down to −17 eV. A shell may have gaps between its marks, so its centre is a mean and needn't be a level. Weight in a distant band can pull a mark far out, and the centre too.", "Densities of states are of both spins, and are converged to about 5%, except beside narrow peaks and in dips. Those at the Fermi level are averaged over about 0.1 eV, so beside a steep edge they take in its tail.", "The rest of the states lies in shells that aren't named, such as most elements' outer s, or in no orbital, as between the atoms. Most metals' empty p shells aren't projected on, so their neighbours' counts and shares take in part of that weight.", "These states are calculated without spin–orbit coupling, which would split W 5d."], "caution": "The crystal's structure or ground state is in some doubt; see the notes after the results.", "structure": {"cell": {"a": 4.355, "c": 6.16}, "sites": [["Ti", "1a", 0, 0, 0], ["V", "4i", 0, 0.5, 0.255], ["W", "1b", 0, 0, 0.5], ["W", "1c", 0.5, 0.5, 0], ["W", "1d", 0.5, 0.5, 0.5]], "relaxed_in": "r²SCAN", "starting_structure": "a calculated one from the Alexandria database"}, "values": {"filled_shells": {"Ti 3d": {"electrons_per_atom": 2.9, "centre_eV": -1.48, "lower_mark_eV": -3.4, "upper_mark_eV": -0.3}, "V 3d": {"electrons_per_atom": 3.9, "centre_eV": -1.52, "lower_mark_eV": -3.5, "upper_mark_eV": -0.3}, "W 5d": {"electrons_per_atom": 5.1, "centre_eV": -2.14, "lower_mark_eV": -3.8, "upper_mark_eV": -0.6}}, "states_at_the_fermi_level_per_eV_per_atom": 1.0, "mean_states_per_eV_per_atom_in_ranges_from_the_fermi_level": {"−1.5 to 0 eV": 1.4, "−0.3 to 0 eV": 1.24, "0 to 0.3 eV": 0.86, "0 to 1.5 eV": 0.61}, "shares_at_the_fermi_level_percent": {"V 3d": 51, "W 5d": 20, "Ti 3d": 13, "the rest": 16}, "states_at_the_fermi_level_per_eV_per_atom_of_its_element": {"Ti 3d": 1.06, "V 3d": 1.02, "W 5d": 0.52}}, "ground_state": {"method": "r²SCAN", "program": "our DFT code", "energy_above_hull_meV_per_atom": 29, "magnetic_order": "ferromagnetic", "kind_of_order_is_decided_in_this_method": false}, "notes_on_the_results": {"notes": ["Within 1.5 eV of the Fermi level the density of states, per eV and atom and averaged over about 0.1 eV, is highest (1.71) at −0.55 eV. It stays above half of that from −2.23 to +0.13 eV, which reaches beyond those 1.5 eV. Within 1.5 eV of the Fermi level it is lowest (0.36) at +1.05 eV.", "The remaining notes are on the crystal's structure and ground state.", "The magnetic order is undecided, since the lowest states are too close to rank with confidence. DFT often gives a metal weak moments that the real one lacks, so this one's may not be real."]}, "run_times": {"this_property": ["Our DFT code, r²SCAN single point with density of states (8 atoms, 384 k-points, 2,475-point k-mesh for the density of states, spin-polarised): 28 s on 16 vCPUs (AMD EPYC)."]}}